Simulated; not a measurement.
{"formula": "Sc3Ga3Al", "space_group": "C2/m", "property": "relaxed structure and formation energy", "method": {"name": "r²SCAN", "program": "dft", "known_error": "On alloys and other crystals with few anions or none in our tests, it missed measured formation enthalpies by 0.05 eV per atom and volumes by 1.5% on average. Its competing phases and elements may have used any of our builds. Put on one zero, their energies agreed within 0.13 meV per atom in nine of ten, but about one magnetic run in fifty ended in another state."}, "notes": ["A learned potential took the relaxation's first steps, and DFT finished it. No distortion of lower symmetry was looked for, except any that an order of spins or orbitals brings, so the crystal may be unstable against one.", "The hull is built from a list of measured and predicted phases of these elements, in the same method. Most of those were relaxed by a learned potential and then loosely by DFT, which in a few left the potential's cell as it was.", "In our tests the cohesive energies of 22 transition metals missed by 0.4 eV per atom on average, and a compound carries its elements' errors in proportion.", "The states at the Fermi level are averaged over about 0.1 eV.", "A label such as Sc1 counts that element's sites, in the structure's order.", "The formation energy is relative to hcp Sc (ferromagnetic in r²SCAN, unlike the real metal; the moments lower that metal by about 40 meV per Sc atom), α-Ga and fcc Al.", "Our list of phases has no other structure of this formula, so none was compared."], "caution": "Some of these results are doubtful; see the notes after them.", "values": {"formation_energy_eV_per_atom": -0.632, "energy_above_hull_meV_per_atom": 37, "cohesive_energy_eV_per_atom": 4.09, "band_gap_eV": 0.0, "states_at_fermi_level_per_eV_per_atom": 0.52, "unenhanced_sommerfeld_coefficient_mJ_per_K2_per_mol_of_atoms": 1.23, "density_g_per_cm3": 4.6, "volume_Å3_per_atom": 19.12, "magnetic_order": "antiferromagnetic", "kind_of_order_is_decided_in_this_method": true, "net_moment_μB_per_formula_unit": 0.0, "dimensions_of_bonding": 3, "is_polar": false, "nearest_neighbours_Å": {"Ga–Al": 2.49, "Ga–Ga": 2.5, "Sc–Ga": 2.84}, "neighbours": {"Sc1": "6 Ga (2 at 2.86, 2 at 2.91 and 2 at 3.05 Å), 4 Al (2 at 2.99, 1 at 3.03 and 1 at 3.31 Å) and 4 Sc (2 at 3.49 and 2 at 3.59 Å) [1 more Ga at 3.49 Å]", "Sc2": "7 Ga (4 at 2.86, 1 at 2.89 and 2 at 3.08 Å) and 8 Sc at 3.39 to 3.75 Å", "Sc3": "6 Ga at 2.84 to 3.06 Å, 2 Al at 3.08 Å and 6 Sc at 3.39 to 3.60 Å", "Ga1": "3 Al (2 at 2.49 and 1 at 2.67 Å), 1 Ga at 2.50 Å and 5 Sc (1 at 2.88, 2 at 2.91 and 2 at 3.05 Å)", "Ga2": "2 Ga at 2.53 and 2.54 Å (96° apart) and 7 Sc at 2.84 to 3.08 Å", "Ga3": "1 Ga at 2.54 Å, 1 Al at 2.56 Å and 7 Sc (4 at 2.86, 1 at 2.91 and 2 at 3.06 Å)", "Al": "4 Ga (2 at 2.49, 1 at 2.56 and 1 at 2.67 Å) and 6 Sc at 2.99 to 3.31 Å"}, "shortest_distances_of_other_pairs_Å": {"Al–Al": 3.43}, "lowest_mixture_of_other_formulas": [{"formula": "Sc2Ga2Al", "space_group": "P4/mbm", "share_of_atoms": 0.714, "formation_energy_eV_per_atom": -0.663, "structure_is_from": "Alexandria"}, {"formula": "ScGa", "space_group": "Cmcm", "share_of_atoms": 0.286, "formation_energy_eV_per_atom": -0.683, "structure_is_from": "the Materials Project"}], "energy_above_that_mixture_meV_per_atom": 37}, "structure": {"cell": {"a": 10.333, "b": 4.128, "c": 13.326, "beta": 109.62}, "sites": [["Sc", "4i", 0.0164, 0, 0.3739], ["Sc", "4i", 0.1049, 0, 0.9238], ["Sc", "4i", 0.2347, 0, 0.2228], ["Ga", "4i", 0.3739, 0, 0.4496], ["Ga", "4i", 0.385, 0, 0.9256], ["Ga", "4i", 0.4819, 0, 0.7738], ["Al", "4i", 0.2672, 0, 0.6065]], "relaxed_in": "r²SCAN", "before_relaxation": {"source": "a calculated one from the Alexandria database", "space_group": "C2/m", "cell": {"a": 10.356, "b": 4.161, "c": 13.341, "beta": 109.21}, "sites": [["Sc", "4i", 0.0181, 0, 0.3746], ["Sc", "4i", 0.1057, 0, 0.924], ["Sc", "4i", 0.233, 0, 0.2213], ["Ga", "4i", 0.3721, 0, 0.4508], ["Ga", "4i", 0.384, 0, 0.9258], ["Ga", "4i", 0.4863, 0, 0.7744], ["Al", "4i", 0.2673, 0, 0.6119]]}}, "notes_on_the_results": {"notes": ["The relaxed crystal is itself among the listed phases, one from Alexandria.", "DFT often gives a metal weak moments that the real one lacks, so this one's may not be real."]}, "run_times": {"relaxation_and_ground_state": ["The learned potential PET-MAD, first guess at the structure, which DFT may not use (14 atoms): 14 s on 4 vCPUs (AMD EPYC).", "r²SCAN single point, 2 runs (14 atoms): 18 s (144 k-points, light settings) and 22 s (36 k-points, spin-polarised) on 4 vCPUs (AMD EPYC).", "r²SCAN single point, 31 runs (spin-polarised): from 14 s (14 atoms, 144 k-points, light settings) to 2.2 min (28 atoms, 72 k-points, light settings) on 16 vCPUs (AMD EPYC), summing to 28 min.", "r²SCAN relaxation, 2 runs (spin-polarised): 38 s (14 atoms, 144 k-points, 5 steps) and 80 s (28 atoms, 192 k-points, 4 steps) on 16 vCPUs (AMD EPYC).", "r²SCAN single point with band energies (28 atoms, 192 k-points, bands at 138 k-points, spin-polarised): 2.5 min on 16 vCPUs (AMD EPYC).", "Together these used 8.8 vCPU-hours."]}}